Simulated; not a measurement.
{"property": "hyperfine couplings of a paramagnetic defect, as ESR and ENDOR would see them", "host": "4H-SiC", "formula": "SiC", "defect": "P on a site of Si next to a vacancy of C", "symbol": "P_Si–v_C", "charge": 2, "spin_S": "1/2", "lies_on": "the quasi-cubic site of C and the quasi-cubic site of Si", "method": "Every coupling is calculated by DFT, and not measured, in the plane-wave PAW program VASP 6.6.1 (a patched build), with the tensors as in Szász, Hornos, Marsman and Gali (Phys. Rev. B 88, 075202). Each is under its method's name: the screened hybrid HSE06; DD-PBE0, an unscreened hybrid with a share of 1/ε∞ = 0.151 of exact exchange (with ε∞ from r²SCAN in our DFT code); the meta-GGA r²SCAN; or the GGA PBEsol. With less exact exchange a trapped carrier tends to spread further. The cell has 160 sites, on r²SCAN's lattice from our DFT code, with the Γ point alone, a cutoff of 400 eV and the PAW files C, P_GW and Si_GW. The starting structure and the spin came from an earlier search over sites, shapes and spins, in r²SCAN and HSE06 in our DFT code. HSE06 relaxed it at that spin, aiming at forces under 0.05 eV/Å. Each method was then made self-consistent at that one structure and spin, from HSE06's orbitals. To show the one k-point's error, which is probably smaller in the hybrids, PBEsol was also run on a 2×2×2 Monkhorst–Pack mesh. The contact term includes VASP's perturbative term for the core's polarisation at C, which VASP finds with a GGA's potential in every method. It leaves out the frozen core's polarisation at P and Si. The calculation is scalar-relativistic, with no spin–orbit coupling, and so has no g shift and no orbital term. It has no vibrations either. Nuclear spins, moments and abundances are from EasySpin's table, after Stone (IAEA INDC(NDS)-0658 and 0650).", "lab_check": "For nuclei other than transition-metal guests' own, the method passed its check against 73 measured couplings of 45 centres: HSE06's median error in a coupling's size was 7%, with 65 within 30%. DD-PBE0's was 7%, r²SCAN's 10% and PBEsol's 19%. HSE06's median error in 16 measured quadrupole couplings' sizes was 8%, and 58 of 71 centres had the point group of their source's model. Signs weren't checked, and many of the measured values were read from abstracts or from others' tables. Another 8 measured centres have no finished calculation.", "known_error": "In tests in HSE06 on a few centres, the largest coupling of the atom with the most spin changed by up to 7% in a cell twice as large (5 centres, in SiC, AlN, Si₃N₄ and HfO₂), by up to 3% with a higher cutoff and finer grids (9 centres), and by under 1% when relaxed further (10). In the first two of those tests, weaker couplings changed by up to 11% and 6%. All of those were at the Γ point. For five more centres in smaller cells of InGaZnO₄, In₂O₃ and ZnO, three of them at a mean-value point, the higher cutoff and finer grids changed none by over 4%. In narrower gaps the spin reaches further, and the errors are larger: for Se⁺ in Si, in PBEsol, 512 sites on a mesh changed the nearest Si's coupling by about 20%, and a weaker one by over a factor of two. Each PAW file was tested on a few small radicals or free ions, against all-electron X2C in PySCF in the same functional, with the coupling's operator by our own code. Each isotope below has VASP's error in a for the worst test with s-like spin, and for the worst with pure p or d spin, whose a comes from polarisation alone, where there was such a test. Those errors are percentages of the all-electron HSE06 value, and a positive one lies on the side away from zero. With p or d spin, much of r²SCAN's and PBEsol's difference from HSE06 in a is this error in the core's treatment, so b and the atoms' spins compare the functionals more fairly. The field gradients weren't tested in that way. Quadrupole couplings of B, Zn, Ga, Ge and In may be somewhat off. Searching 61 defects again, with three times the random moves, found a lower state at 7 of their 183 stable charges (4%).", "definitions": "Couplings are for H = S·A·I, with the state's whole spin S, and include the sign of the isotope's magnetic moment. The isotropic part a is the contact term. The axial part b is half of the dipolar principal value of largest size, so an axial tensor has a + 2b along its axis and a − b across it. At g = 2, 28.0 MHz splits a line by 1 mT. Vzz is the electric field gradient's principal value of largest size, and η is |Vxx − Vyy|/|Vzz|. In the methods other than HSE06, b and Vzz are from the principal values whose axes lie nearest to HSE06's. An atom's spin is the net spin, in electrons, of all the space that is nearer to it than to any other atom, so a vacancy's is shared among its neighbours. The parts by angular momentum are those within its PAW sphere, which misses much of a diffuse orbital and can take in some of a neighbour's. Places are in Å from the defect's middle. They and the axes are in the Cartesian frame of the primitive cell below. A small v is a vacancy.", "structure_in_HSE06": {"in_words": "One P lies on a 4-fold site of Si, with 3 C at 1.81 Å. A 4-fold site of C is empty, 1.98 Å from the P.", "atoms_as_element_x_y_z_spin": ["P 0.00 0.00 -0.99 0.36", "C -1.49 -0.86 -1.54 0.05", "C 0.00 1.73 -1.54 0.05", "C 1.49 -0.86 -1.54 0.05", "Si -1.59 0.92 1.69 0.08", "Si 1.60 0.92 1.69 0.08", "Si 0.00 -1.84 1.69 0.08"]}, "spin_on_all_atoms_by_element": {"HSE06": {"C": 0.29, "P": 0.36, "Si": 0.35}, "DD-PBE0": {"C": 0.3, "P": 0.34, "Si": 0.35}, "r²SCAN": {"C": 0.3, "P": 0.35, "Si": 0.35}, "PBEsol": {"C": 0.33, "P": 0.31, "Si": 0.36}, "PBEsol on the mesh": {"C": 0.32, "P": 0.31, "Si": 0.36}}, "isotopes": {"³¹P": {"I": "1/2", "γ/2π_MHz/T": 17.251, "natural_abundance_percent": 100.0, "tests_on_radicals": {"with s-like spin": {"all_electron_a_in_HSE06_MHz": 1159, "VASP's_error_percent": {"HSE06": 2, "r²SCAN": -4, "PBEsol": 3}}, "with pure p spin": {"all_electron_a_in_HSE06_MHz": 131, "VASP's_error_percent": {"HSE06": 14, "r²SCAN": -21, "PBEsol": 31}}, "VASP's_error_in_b_in_HSE06_percent": -1}}, "²⁹Si": {"I": "1/2", "γ/2π_MHz/T": -8.465, "natural_abundance_percent": 4.6832, "tests_on_radicals": {"with s-like spin": {"all_electron_a_in_HSE06_MHz": -416, "VASP's_error_percent": {"HSE06": 1, "r²SCAN": -5, "PBEsol": 2}}, "with pure p spin": {"all_electron_a_in_HSE06_MHz": -145, "VASP's_error_percent": {"HSE06": 3, "r²SCAN": -15, "PBEsol": 8}}, "VASP's_error_in_b_in_HSE06_percent": -1}}, "¹³C": {"I": "1/2", "γ/2π_MHz/T": 10.708, "natural_abundance_percent": 1.07, "tests_on_radicals": {"with s-like spin": {"all_electron_a_in_HSE06_MHz": 288, "VASP's_error_percent": {"HSE06": 1, "r²SCAN": 9, "PBEsol": 5}}, "with pure p spin": {"all_electron_a_in_HSE06_MHz": 83.2, "VASP's_error_percent": {"HSE06": 5, "r²SCAN": 40, "PBEsol": 19}}, "VASP's_error_in_b_in_HSE06_percent": 3}}}, "about_the_shells": "No symmetry was imposed on the runs. The approximate point group has those of the crystal's operations that keep the nearby atoms within 0.07 Å (0.2 Å in a flexible network, if its bonds match), and the main spins and their couplings within 15%, in HSE06 or on a mesh if one was run. Spins and tensors are averaged over it, since the supercell and its k-point often have less symmetry than the defect. Where they split like nuclei by more than that, the group found is too low. A shell is the nuclei of one element that lie about as far from the defect's middle and whose principal values match within about 5% of the largest, by symmetry or by chance. Its values are their mean, and its place, neighbours and axis are those of one of them. Only the defect's own atoms, those with the most spin and the most strongly coupled are given, and none that lies nearly as close to the defect's image in the next cell. The values are for one frozen structure, whose spin can be gathered on fewer atoms than ESR finds. A real centre that hops or tunnels between like distortions shows their average, and one on another of the host's sites may differ.", "approximate_point_group": "C3v", "shells": [{"nucleus": "³¹P", "count": 1, "role": "the defect's own and the one with the most spin in HSE06", "place_Å": "0.00 0.00 -0.99", "neighbours": "3 C at 1.81 Å", "spin_on_each_atom": {"HSE06": 0.357, "DD-PBE0": 0.343, "r²SCAN": 0.35, "PBEsol": 0.309, "PBEsol on the mesh": 0.311}, "spin_in_its_sphere_in_HSE06": {"s": 0.051, "p": 0.21, "d": 0.003}, "isotropic_a_MHz": {"HSE06": 1039, "DD-PBE0": 987, "r²SCAN": 1090, "PBEsol": 907, "PBEsol on the mesh": 918}, "axial_b_MHz": {"HSE06": 148, "DD-PBE0": 141, "r²SCAN": 144, "PBEsol": 124, "PBEsol on the mesh": 125}, "principal_values_in_HSE06_MHz": [1336, 891, 891], "axis_of_b_in_HSE06": "0.00 0.00 1.00"}, {"nucleus": "²⁹Si", "count": 3, "place_Å": "-1.59 0.92 1.69", "from_the_nearest_atom_with_the_most_spin_Å": 3.25, "neighbours": "3 C at 1.85 to 1.86 Å", "spin_on_each_atom": {"HSE06": 0.079, "DD-PBE0": 0.077, "r²SCAN": 0.079, "PBEsol": 0.074, "PBEsol on the mesh": 0.077}, "spin_in_its_sphere_in_HSE06": {"s": 0.005, "p": 0.02, "d": 0.004}, "isotropic_a_MHz": {"HSE06": -42.3, "DD-PBE0": -41.6, "r²SCAN": -51.9, "PBEsol": -42.3, "PBEsol on the mesh": -41.9}, "axial_b_MHz": {"HSE06": -7.31, "DD-PBE0": -7.22, "r²SCAN": -7.53, "PBEsol": -6.79, "PBEsol on the mesh": -7.1}, "principal_values_in_HSE06_MHz": [-56.9, -35.7, -34.2], "axis_of_b_in_HSE06": "0.84 -0.49 -0.24"}, {"nucleus": "²⁹Si", "count": 1, "place_Å": "0.00 0.00 4.17", "from_the_nearest_atom_with_the_most_spin_Å": 5.16, "neighbours": "4 C at 1.87 to 1.88 Å", "spin_on_each_atom": {"HSE06": 0.005, "DD-PBE0": 0.005, "r²SCAN": 0.004, "PBEsol": 0.005, "PBEsol on the mesh": 0.006}, "spin_in_its_sphere_in_HSE06": {"s": 0.004}, "isotropic_a_MHz": {"HSE06": -35.8, "DD-PBE0": -35.1, "r²SCAN": -36.0, "PBEsol": -33.2, "PBEsol on the mesh": -35.4}, "axial_b_MHz": {"HSE06": -0.54, "DD-PBE0": -0.51, "r²SCAN": -0.48, "PBEsol": -0.46, "PBEsol on the mesh": -0.48}, "principal_values_in_HSE06_MHz": [-36.9, -35.2, -35.2], "axis_of_b_in_HSE06": "0.00 0.00 1.00"}, {"nucleus": "¹³C", "count": 3, "place_Å": "1.49 -0.86 -1.54", "from_the_nearest_atom_with_the_most_spin_Å": 1.81, "neighbours": "1 P at 1.81 Å and 3 Si at 1.91 to 1.93 Å", "spin_on_each_atom": {"HSE06": 0.05, "DD-PBE0": 0.05, "r²SCAN": 0.049, "PBEsol": 0.051, "PBEsol on the mesh": 0.049}, "spin_in_its_sphere_in_HSE06": {"s": 0.004, "p": 0.024}, "isotropic_a_MHz": {"HSE06": 20.9, "DD-PBE0": 20.5, "r²SCAN": 25.2, "PBEsol": 20.4, "PBEsol on the mesh": 19.7}, "core's_part_of_a_in_HSE06_MHz": -4.82, "axial_b_MHz": {"HSE06": 5.21, "DD-PBE0": 5.21, "r²SCAN": 5.31, "PBEsol": 5.05, "PBEsol on the mesh": 4.91}, "principal_values_in_HSE06_MHz": [31.3, 15.8, 15.5], "axis_of_b_in_HSE06": "-0.37 0.21 0.90"}, {"nucleus": "²⁹Si", "count": 3, "place_Å": "1.54 -0.89 -3.47", "from_the_nearest_atom_with_the_most_spin_Å": 3.05, "neighbours": "4 C at 1.87 to 1.93 Å", "spin_on_each_atom": {"HSE06": 0.019, "DD-PBE0": 0.019, "r²SCAN": 0.019, "PBEsol": 0.02, "PBEsol on the mesh": 0.02}, "spin_in_its_sphere_in_HSE06": {"s": 0.003, "p": 0.01, "d": 0.002}, "isotropic_a_MHz": {"HSE06": -23.5, "DD-PBE0": -23.3, "r²SCAN": -25.6, "PBEsol": -22.9, "PBEsol on the mesh": -22.5}, "axial_b_MHz": {"HSE06": -3.77, "DD-PBE0": -3.77, "r²SCAN": -3.78, "PBEsol": -3.67, "PBEsol on the mesh": -3.67}, "principal_values_in_HSE06_MHz": [-31.1, -19.9, -19.6], "axis_of_b_in_HSE06": "0.07 -0.04 1.00"}, {"nucleus": "¹³C", "count": 3, "place_Å": "-1.54 0.89 3.54", "from_the_nearest_atom_with_the_most_spin_Å": 4.87, "neighbours": "4 Si at 1.85 to 1.90 Å", "spin_on_each_atom": {"HSE06": 0.028, "DD-PBE0": 0.028, "r²SCAN": 0.028, "PBEsol": 0.028, "PBEsol on the mesh": 0.028}, "spin_in_its_sphere_in_HSE06": {"s": 0.002, "p": 0.014}, "isotropic_a_MHz": {"HSE06": 13.3, "DD-PBE0": 12.7, "r²SCAN": 16.0, "PBEsol": 11.6, "PBEsol on the mesh": 10.7}, "core's_part_of_a_in_HSE06_MHz": -2.71, "axial_b_MHz": {"HSE06": 2.91, "DD-PBE0": 2.89, "r²SCAN": 2.99, "PBEsol": 2.79, "PBEsol on the mesh": 2.82}, "principal_values_in_HSE06_MHz": [19.1, 10.6, 10.3], "axis_of_b_in_HSE06": "-0.27 0.16 0.95"}, {"nucleus": "²⁹Si", "count": 3, "place_Å": "3.09 -1.78 1.63", "from_the_nearest_atom_with_the_most_spin_Å": 4.43, "neighbours": "4 C at 1.88 to 1.89 Å", "spin_on_each_atom": {"HSE06": 0.002, "DD-PBE0": 0.002, "r²SCAN": 0.002, "PBEsol": 0.002, "PBEsol on the mesh": 0.002}, "spin_in_its_sphere_in_HSE06": {"s": 0.001}, "isotropic_a_MHz": {"HSE06": -6.24, "DD-PBE0": -6.3, "r²SCAN": -6.46, "PBEsol": -6.61, "PBEsol on the mesh": -7.57}, "axial_b_MHz": {"HSE06": -0.31, "DD-PBE0": -0.31, "r²SCAN": -0.32, "PBEsol": -0.28, "PBEsol on the mesh": -0.28}, "principal_values_in_HSE06_MHz": [-6.86, -6.01, -5.84], "axis_of_b_in_HSE06": "0.70 -0.40 0.59"}, {"nucleus": "¹³C", "count": 6, "place_Å": "-3.08 0.00 -4.05", "from_the_nearest_atom_with_the_most_spin_Å": 4.34, "neighbours": "4 Si at 1.87 to 1.89 Å", "spin_on_each_atom": {"HSE06": 0.006, "DD-PBE0": 0.006, "r²SCAN": 0.006, "PBEsol": 0.007, "PBEsol on the mesh": 0.006}, "spin_in_its_sphere_in_HSE06": {"p": 0.003}, "isotropic_a_MHz": {"HSE06": 2.72, "DD-PBE0": 2.69, "r²SCAN": 3.29, "PBEsol": 2.72, "PBEsol on the mesh": 2.57}, "core's_part_of_a_in_HSE06_MHz": -0.58, "axial_b_MHz": {"HSE06": 0.68, "DD-PBE0": 0.7, "r²SCAN": 0.73, "PBEsol": 0.75, "PBEsol on the mesh": 0.7}, "principal_values_in_HSE06_MHz": [4.08, 2.08, 1.99], "axis_of_b_in_HSE06": "0.54 -0.30 0.79"}], "agreement_between_methods": {"about": "Each is against HSE06. The overlap is 1 − Σ|s − s′|/Σ(|s| + |s′|) over all atoms, and is 1 where their spins are the same. The counts and the mean are over the shells above that have a principal value of 5 MHz or more in HSE06, and the mean is of the changes' sizes, in the principal value whose axis lies nearest to that of HSE06's largest.", "DD-PBE0": {"overlap_of_the_atoms'_spins": 0.98, "shells_with_the_same_sign_of_a": "7 of 7", "same_strongest_shell": true, "mean_change_in_the_largest_principal_value_percent": 2}, "r²SCAN": {"overlap_of_the_atoms'_spins": 0.99, "shells_with_the_same_sign_of_a": "7 of 7", "same_strongest_shell": true, "mean_change_in_the_largest_principal_value_percent": 9}, "PBEsol": {"overlap_of_the_atoms'_spins": 0.94, "shells_with_the_same_sign_of_a": "7 of 7", "same_strongest_shell": true, "mean_change_in_the_largest_principal_value_percent": 6}}, "host_crystal": {"space_group": "P6_3mc", "primitive_cell_Å": ["3.0779 0.0000 0.0000", "-1.5390 2.6655 0.0000", "0.0000 0.0000 10.0772"], "supercell_matrix": [[0, 4, 0], [2, -1, -1], [-5, -2, 0]], "nearest_image_Å": 12.3}, "run_times": ["a rough start in PBEsol or PBEsol+U, an HSE06 relaxation, and the couplings in HSE06 and then in the three other methods, and in PBEsol on a mesh, in VASP (159 atoms): 2,917 s on 16 vCPUs (AMD EPYC)."]}